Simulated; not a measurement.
{"formula": "NaAuUTe3", "space_group": "Cmcm", "property": "magnetic ordering temperature, exchange couplings and magnons", "method": {"name": "r²SCAN+rVV10 fit to collinear orders' energies, with a classical Monte Carlo", "program": "The DFT code and UppASD 6.0.2", "known_error": "Our tests had too few crystals with such spins to give its error."}, "notes": ["The couplings are from the energies of collinear orders, with the relaxed crystal held. 12 runs were made, in cells of up to 24 atoms. The k-meshes have 32 to 81 points.", "The Curie–Weiss temperature is much rougher than an ordering temperature, and can have the wrong sign where couplings compete.", "With the same couplings, quantum spins S would have mean-field and Curie–Weiss temperatures (S + 1)/S times as large as these classical ones.", "The remaining notes are on the crystal's structure and ground state.", "A partly filled 5f shell has several states in r²SCAN, and a calculation can end in one that is up to 0.1 eV per atom above the lowest, with another gap and another ranking of the magnetic orders.", "The ground state's moments on uranium are the spins alone, without the orbital moments that spin–orbit coupling brings. The real moments on uranium, and their order, may be quite different, or they may vanish.", "Without spin–orbit coupling, a narrow gap in r²SCAN+rVV10 of a compound of Sb, Te, Hg or Tl can be too wide as well as too narrow.", "r²SCAN+rVV10 can choose the wrong magnetic order, or give one to a crystal that really has none."], "caution": "Some of these results are doubtful; see the notes after them.", "structure": {"cell": {"a": 4.283, "b": 14.79, "c": 11.272}, "sites": [["Na", "4c", 0, 0.2275, 0.25], ["Au", "4c", 0, 0.5296, 0.25], ["U", "4a", 0, 0, 0], ["Te", "4c", 0, 0.91, 0.25], ["Te", "8f", 0, 0.3565, 0.5593]], "relaxed_in": "r²SCAN+rVV10", "starting_structure": "a calculated one from the Open Quantum Materials Database"}, "values": {"neel_temperature_K": null}, "ground_state": {"method": "r²SCAN+rVV10", "program": "dft", "energy_above_hull_meV_per_atom": 8, "magnetic_order": "antiferromagnetic"}, "notes_on_the_results": {"notes": ["Those differ slightly, which adds to the error of any difference between the runs, and can by itself fail a check.", "The fit is too poor for any of the figures below to be given as a value. Such a misfit comes from couplings of more than two spins, from orbitals that are filled differently in different orders, or from longer couplings than could be fitted.", "They are fitted to E = −Σ J e·e over pairs of unit vectors, so a positive J favours parallel spins. There are 4 couplings, out to 7.7 Å, which take in those of longer bonds. Of the couplings, 1 is too small to tell from none, and taken as none. The model lacks a coupling between spins two steps apart along a row of neighbours, at 8.6 Å, which no order in a merely doubled cell can show. The fit misses the energies by 11 meV per spin, where those energies span 94 meV per spin. The spins are U 2.0 μB, by the orders' net moments. Spin–orbit coupling is left out, and the functional describes the f moments of U badly, so what follows may be far from the truth.", "The chief couplings in meV, each with the first atom's number of such neighbours and how their spins lie: U–U −23.1 (2 at 4.28 Å, opposed), +21.4 (2 at 5.64 Å, parallel), +9.4 (4 at 7.08 Å, opposed).", "All of one atom's couplings add up to: U +51.6 meV. In such a sum each counts as positive where it favours this order. In the model, parallel spins lie 8.7 meV per spin above this order, with the structure held.", "In the model this order is stable against every small turn, so no spiral, canting or other order lies lower.", "In a classical Monte Carlo (UppASD) it orders at 36 K, against 199 K in mean field. In one direction its order has next to no stiffness, since its layers or chains are hardly coupled or since couplings cancel, and a lone layer or chain of such spins never quite orders. So the Monte Carlo's figure is only an estimate: the temperature at which the order spreads across the finite sample that was simulated, or across one of its layers. Whether and where the real crystal orders would depend on its anisotropy and on quantum fluctuations, which are left out. Couplings that oppose this order cancel 42% of those that favour it. The Monte Carlo's figure is sensitive to errors in that share. The Curie–Weiss temperature is +132 K for these classical spins.", "Magnons, by UppASD's linear spin-wave theory without anisotropy: their band is 94 meV wide, and long waves travel at 5.9 km/s in the fastest direction. The long waves' speed in the slowest direction couldn't be settled. But the long waves depend too much on distant couplings for that to be given as a value.", "The remaining notes are on the crystal's structure and ground state.", "The ground state's band edges weren't searched for again with spin–orbit coupling, so its gap with that may be too wide."]}, "run_times": {"this_property": ["r²SCAN+rVV10 single point, 10 runs (spin-polarised): from 30 s (12 atoms, 81 k-points) to 2.0 min (24 atoms, 32 k-points) on 16 vCPUs (Intel Xeon), summing to 13 min.", "r²SCAN+rVV10 single point, 2 runs (spin-polarised): 55 s (12 atoms, 81 k-points) and 2.3 min (24 atoms, 32 k-points) on 16 vCPUs (Intel Xeon).", "UppASD, classical Heisenberg Monte Carlo temperature scan with the model's ground state and spin waves (4 spins and 16 couplings per cell, supercells of some thousands of spins): 46 s on 16 vCPUs (AMD EPYC).", "Together these used 4.6 vCPU-hours."]}}